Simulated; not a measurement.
{"series": "the reactions of one O vacancy (at O124, a vacancy of O) in a stack of amorphous HfO₂ on monolayer MoS₂, by the reagent", "what_changes": "the reagent", "about": "These values are gathered from the members' own records, and the series may have further members that aren't given here. A pair of members is compared in the methods that have both. The methods disagree on it if two put it in opposite orders, each by more than any stated margin, and it's otherwise too close to tell if one is within that margin. Signs are counted likewise. A percentage is null where the mean size is within the margin. Agreement between methods doesn't show that they're right.", "quantities": [{"quantity": "the barrier from the start, in eV", "methods_and_checks": ["Plane-wave PAW DFT, with waves that fade out about a cutoff of 510 eV and end at 561, the one k-point (¼, ¼, ¼) and 0.01 eV of Gaussian smearing. A learned potential proposed each route, and r²SCAN and HSE06 each relaxed its ends and its elastic band, unless a member's note says otherwise. The other hybrids are single points on HSE06's path, and the other functionals on r²SCAN's. Each member has its own lowest route, so the partner atoms can differ, as well as what the series changes. A route has a start and an end. Each is this route's own local minimum, with the reactants or the products side by side, and their lowest form can lie well under it. In this stack r²SCAN has rVV10 and HSE06 has D3(BJ), and the others have no dispersion. Against 10 measured activation energies of H₂'s reaction with dangling bonds and of the H's loss, with zero-point terms, HSE06 was 0.35 eV off on average (16% of their size). That missed our marks, but beat predicting no change between like cases. The others' mean misses were: HISS 0.36 eV (17%), r²SCAN 0.39 eV (18%). At the Si and Ge of a channel, its barriers counted from H₂ in the gas were on average 0.33 eV too low (21%), and its energies to free an H atom 0.48 eV too high (18%). Some of the measured barriers count from H₂ dissolved in the oxide, which could move that first error by 0.1 eV (6%) either way. Those are all in Si, SiGe, SiC or SiO₂, and no other material's, passivant's or step's energy was checked."], "members": [{"member": "H that leaves", "note": "The step is H in the O vacancy → the vacancy + H on a nearby anion, in a cell of charge +1. In HSE06 the program warned that the band's images may be in different electronic states. In HSE06 and r²SCAN an atom over 5 Å away moves by over 0.4 Å between the ends, so the energies may include a change in the stack itself. The two paths differ in whether Hf52–O143, Hf58–O159 and Hf63–O168 change, so some of the functionals' spread may come from that.", "HSE06": 2.55, "HISS": 2.74, "r²SCAN": 2.47}, {"member": "a proton that strips its H", "note": "The step is H in the O vacancy + H on a nearby anion → the vacancy + H₂, in a cell of charge +2. The two paths differ in whether Hf52–O143, Hf58–O159 and Hf63–O168 change, so some of the functionals' spread may come from that.", "HSE06": 0.67, "HISS": 0.75, "r²SCAN": 0.61}], "agreement": {"margin": 0.05, "all methods": {"on_each_member's_sign": {"agree": 2, "disagree": 0}, "on_each_pair's_order": {"agree": 1, "disagree": 0}}, "HISS against HSE06": {"on_each_member's_sign": {"agree": 2, "disagree": 0}, "on_each_pair's_order": {"agree": 1, "disagree": 0}, "mean_difference": 0.135, "mean_absolute_difference_as_percent_of_the_mean_size": 8.4, "mean_absolute_difference_in_changes_between_members_as_percent_of_their_mean_size": 5.9}, "r²SCAN against HSE06": {"on_each_member's_sign": {"agree": 2, "disagree": 0}, "on_each_pair's_order": {"agree": 1, "disagree": 0}, "mean_difference": -0.07, "mean_absolute_difference_as_percent_of_the_mean_size": 4.3, "mean_absolute_difference_in_changes_between_members_as_percent_of_their_mean_size": 1.1}}}]}